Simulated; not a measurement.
{"formula": "LaNi5", "space_group": "P6/mmm", "property": "relaxed structure and ground state", "method": {"name": "optB86b-vdW", "program": "VASP 6.6.1", "in_general": "The crystal is relaxed with density functional theory in VASP, a plane-wave PAW code, using optB86b-vdW, a nonlocal van der Waals functional, with spin. DFT starts from a learned potential's guess (PET-MAD or PET-OMat) where that lies near the starting structure, and from the starting structure too where the guess goes far. A few collinear magnetic orders are tried wherever a moment survives, and the relaxation keeps the starting symmetry unless such an order lowers it. All this is at 0 K, for perfectly ordered crystals, without zero-point energy, spin–orbit coupling or a Hubbard U. VASP gives the energies, forces and stresses, and our own optimiser moves the atoms and the cell, with the stress corrected for the finite cutoff.", "caveats": ["This functional's exchange is a GGA's, which makes a magnetic insulator's gap far too narrow, or closes it. In our test rev-vdW-DF2 gave NiCl₂ 1.0 eV, where HSE06 gave 4.2."]}, "notes": ["This functional's exchange is a GGA's, which makes a magnetic insulator's gap far too narrow, or closes it. In our test rev-vdW-DF2 gave NiCl₂ 1.0 eV, where HSE06 gave 4.2."], "structure": {"cell": {"a": 4.958, "c": 3.951}, "sites": [["La", "1a", 0, 0, 0], ["Ni", "2c", "1/3", "2/3", 0], ["Ni", "3g", 0.5, 0, 0.5]], "relaxed_in": "optB86b-vdW", "starting_structure": "a measured one from the Crystallography Open Database", "before_relaxation": {"space_group": "P6/mmm", "cell": {"a": 5.013, "c": 3.987}, "sites": [["La", "1a", 0, 0, 0], ["Ni", "2c", "1/3", "2/3", 0], ["Ni", "3g", 0.5, 0, 0.5]]}}, "values": {"volume_Å3_per_atom": 14.02, "density_g_per_cm3": 8.54, "formation_energy_eV_per_atom": -0.292, "band_gap_eV": 0.0, "magnetic_order": "ferromagnetic", "net_spin_moment_μB_per_formula_unit": 1.36, "largest_atomic_spin_moment_μB": 0.35}, "measured": ["Measured at an unlisted temperature: a = 5.013 Å and c = 3.987 Å (Kisi et al., Journal of Alloys and Compounds, 1992; COD 1000025). The relaxed volume is 3.1% smaller."], "notes_on_the_results": {"notes": ["Relaxed LaNi₅: space group P6/mmm, 6 atoms in the primitive cell, 14.02 Å³ per atom, 8.54 g/cm³", "Neighbours: La has 18 Ni (6 at 2.86 and 12 at 3.17 Å) and 2 La at 3.95 Å. Ni1 has 9 Ni (6 at 2.44 and 3 at 2.86 Å) and 3 La at 2.86 Å. Ni2 has 8 Ni (4 at 2.44 and 4 at 2.48 Å) and 4 La at 3.17 Å [icosahedron].", "Formation energy: −0.292 eV per atom, from double hcp La (space group P6_3/mmc) and ferromagnetic fcc Ni (space group Fm-3m).", "Magnetism: ferromagnetic, with a net moment of 1.36 μB per formula unit (μ₀M = 0.189 T). The moments within atomic spheres, whose radii are about 0.4 of each atom's shortest bond and so grow with it, are La −0.05, Ni1 0.26, Ni2 0.35 μB. DFT often gives a metal weak moments that the real one lacks, so these may not be real.", "This is the lowest state found from eight collinear starts. On the structure relaxed from parallel spins, rougher runs with fewer k-points give the states these energies in meV per Ni: parallel, 0; no moments, +5.2. With each relaxed and with the full k-points, the best other state lies 5.4 meV per Ni higher.", "Band gap (optB86b-vdW): none, so it is a metal. The density of states at the Fermi level, averaged over about 0.1 eV, is 0.87 per eV per atom. Its spin polarisation is 35%, in favour of the minority spin."]}, "run_times": {"this_calculation": ["VASP, optB86b-vdW single point, 11 runs: from 88 s (6 atoms, 640 k-points) to 31 min (12 atoms, 196 k-points, spin-polarised, light settings) on 16 vCPUs, summing to 75 min.", "The learned potential PET-OMat, finite-difference Hessian to precondition DFT's relaxation, 3 runs (6 atoms): 9 to 14 s each on 4 vCPUs (AMD EPYC), summing to 37 s.", "VASP, optB86b-vdW relaxation, 3 runs (6 atoms, 3 steps): from 3.9 min (288 k-points) to 6.7 min (640 k-points) on 16 vCPUs (Intel Xeon), summing to 16 min.", "VASP, optB86b-vdW single point with band energies (6 atoms, 640 k-points, bands at 136 k-points, spin-polarised): 7.4 min on 16 vCPUs (Intel Xeon).", "Together these used 26 vCPU-hours."]}}